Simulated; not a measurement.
{"formula": "La2BiSb", "space_group": "R-3m", "property": "relaxed structure and formation energy", "method": {"name": "r²SCAN+rVV10", "program": "dft", "known_error": "On compounds with a large volume per atom in our tests, it missed measured formation enthalpies by 0.06 eV per atom and volumes by 1.7% on average. Its competing phases and elements may have used one too. Put on one zero, their energies agreed within 0.13 meV per atom in nine of ten, but about one magnetic run in fifty ended in another state."}, "notes": ["A learned potential took the relaxation's first steps, and DFT finished it. No distortion of lower symmetry was looked for, except any that an order of spins or orbitals brings, so the crystal may be unstable against one.", "The values with spin–orbit coupling rest on a further run, with no atom moved. All the others leave it out.", "The hull is built from a list of measured and predicted phases of these elements, in the same method. Most of those were relaxed by a learned potential and then loosely by DFT, which in a few left the potential's cell as it was.", "Without spin–orbit coupling, which lowers free atoms of Tl, Pb, Bi and Po, the cohesive energy is too high.", "The states at the Fermi level are averaged over about 0.1 eV.", "The formation energy is relative to double hcp La, rhombohedral Bi and rhombohedral Sb.", "Our list of phases has no other structure of this formula, so none was compared."], "structure": {"cell": {"a": 4.651, "c": 22.792}, "sites": [["La", "6c", 0, 0, 0.2486], ["Bi", "3a", 0, 0, 0], ["Sb", "3b", 0, 0, 0.5]], "relaxed_in": "r²SCAN+rVV10", "before_relaxation": {"source": "a calculated one from the Alexandria database", "space_group": "R-3m", "cell": {"a": 4.667, "c": 22.849}, "sites": [["La", "6c", 0, 0, 0.2483], ["Bi", "3a", 0, 0, 0], ["Sb", "3b", 0, 0, 0.5]]}}, "values": {"formation_energy_eV_per_atom": -1.412, "energy_above_hull_meV_per_atom": 0, "cohesive_energy_eV_per_atom": 4.86, "band_gap_eV": 0.0, "states_at_fermi_level_per_eV_per_atom": 0.08, "unenhanced_sommerfeld_coefficient_mJ_per_K2_per_mol_of_atoms": 0.18, "density_g_per_cm3": 7.1, "volume_Å3_per_atom": 35.58, "magnetic_order": "none", "formation_energy_with_spin_orbit_eV_per_atom": -1.412, "band_gap_with_spin_orbit_eV": 0.0, "states_at_fermi_level_with_spin_orbit_per_eV_per_atom": 0.13, "dimensions_of_bonding": 3, "is_polar": false, "nearest_neighbours_Å": {"La–Sb": 3.27, "La–Bi": 3.31}, "neighbours": {"La": "3 Sb at 3.27 Å and 3 Bi at 3.31 Å", "Bi": "6 La at 3.31 Å [octahedron]", "Sb": "6 La at 3.27 Å [octahedron]"}, "lowest_mixture_of_other_formulas": [{"formula": "LaBi", "space_group": "Fm-3m", "share_of_atoms": 0.5, "formation_energy_eV_per_atom": -1.305, "structure_is_from": "the Materials Project"}, {"formula": "LaSb", "space_group": "Fm-3m", "share_of_atoms": 0.5, "formation_energy_eV_per_atom": -1.52, "structure_is_from": "the Materials Project"}], "energy_above_that_mixture_meV_per_atom": 0}, "notes_on_the_results": {"notes": ["The relaxed crystal is itself among the listed phases, one from Alexandria.", "No lower state came from starting with parallel spins.", "It has no gap, as the valence and conduction bands overlap, by at least 0.24 eV.", "With spin–orbit coupling it has no gap, as the valence and conduction bands overlap by at least 0.53 eV. Without it there is none, as they overlap by at least 0.24 eV. The two overlaps come from different k-points, so a change in them needn't all be the coupling's."]}, "run_times": {"relaxation_and_ground_state": ["The learned potential PET-MAD, first guess at the structure, which DFT may not use (4 atoms): 9 s on 4 vCPUs (Intel Xeon).", "r²SCAN+rVV10 single point, 4 runs (4 atoms): from 7 s (256 k-points, light settings) to 10 s (256 k-points, spin-polarised, light settings) on 4 vCPUs (AMD EPYC), summing to 35 s.", "r²SCAN+rVV10 relaxation (4 atoms, 256 k-points, 5 steps): 14 s on 4 vCPUs (AMD EPYC).", "r²SCAN+rVV10 relaxation (4 atoms, 1,372 k-points, 3 steps): 14 s on 16 vCPUs (AMD EPYC).", "r²SCAN+rVV10 single point with band energies, 2 runs (4 atoms, 338 k-points): 10 s (bands at 8 k-points) and 14 s (bands at 154 k-points) on 4 vCPUs (AMD EPYC).", "r²SCAN+rVV10 single point with band energies (4 atoms, 338 k-points, bands at 522 k-points): 12 s on 16 vCPUs (AMD EPYC).", "r²SCAN+rVV10 single point with density of states (4 atoms, 1,323 k-points): 10 s on 16 vCPUs (AMD EPYC).", "r²SCAN+rVV10+SOC single point with density of states (4 atoms, 1,323 k-points): 18 s on 16 vCPUs (AMD EPYC).", "r²SCAN+rVV10+SOC single point with band energies (4 atoms, 1,323 k-points, bands at 10 k-points): 15 s on 16 vCPUs (AMD EPYC).", "Together these used 24 vCPU-minutes."]}}